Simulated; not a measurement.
{"formula": "Dy2S3", "space_group": "Pnma", "property": "relaxed structure and ground state", "method": {"name": "vdW-DF2", "program": "VASP 6.6.1", "in_general": "The crystal is relaxed with density functional theory in VASP, a plane-wave PAW code, using vdW-DF2, a nonlocal van der Waals functional, with spin. DFT starts from a learned potential's guess (PET-MAD or PET-OMat) where that lies near the starting structure, and from the starting structure too where the guess goes far. A few collinear magnetic orders are tried wherever a moment survives, and the relaxation keeps the starting symmetry unless such an order lowers it. All this is at 0 K, for perfectly ordered crystals, without zero-point energy, spin–orbit coupling or a Hubbard U. VASP gives the energies, forces and stresses, and our own optimiser moves the atoms and the cell, with the stress corrected for the finite cutoff.", "caveats": ["Holding 4f in the core can leave false steps in formation energy against La and Lu, which keep it in the valence. We haven't measured them in vdW-DF2. A frozen 4f shell overstates the lanthanides' contraction. In our r²SCAN tests against measured cells, insulators' volumes were typically 2% too large with Pr or Nd and 1 to 2% too small with Dy to Tm, against 0.5% too large with Y, La or Lu.", "Our PAW files hold the 4f electrons of Dy in the core, as those of a trivalent ion, so its 4f moments and levels are left out unless a method treats that shell by name."]}, "notes": ["Dy is calculated as trivalent, with its 4f electrons held in the core, so their moment and levels are left out.", "Holding 4f in the core can leave false steps in formation energy against La and Lu, which keep it in the valence. We haven't measured them in vdW-DF2. A frozen 4f shell overstates the lanthanides' contraction. In our r²SCAN tests against measured cells, insulators' volumes were typically 2% too large with Pr or Nd and 1 to 2% too small with Dy to Tm, against 0.5% too large with Y, La or Lu."], "structure": {"cell": {"a": 7.549, "b": 3.958, "c": 15.518}, "sites": [["Dy", "4c", 0.1355, 0.25, 0.2064], ["Dy", "4c", 0.2667, 0.25, 0.9585], ["S", "4c", 0.0147, 0.25, 0.3941], ["S", "4c", 0.1561, 0.25, 0.7815], ["S", "4c", 0.3782, 0.25, 0.5688]], "relaxed_in": "vdW-DF2", "starting_structure": "a measured one from the Crystallography Open Database", "before_relaxation": {"space_group": "Pnma", "cell": {"a": 7.284, "b": 3.881, "c": 15.143}, "sites": [["Dy", "4c", 0.1406, 0.25, 0.2043], ["Dy", "4c", 0.2669, 0.25, 0.9571], ["S", "4c", 0.0093, 0.25, 0.3921], ["S", "4c", 0.1499, 0.25, 0.7816], ["S", "4c", 0.3754, 0.25, 0.567]]}}, "values": {"volume_Å3_per_atom": 23.18, "density_g_per_cm3": 6.03, "formation_energy_eV_per_atom": -2.226, "band_gap_eV": 1.01, "least_direct_gap_eV": 1.06, "magnetic_order_without_4f_moments": "none"}, "measured": ["Measured at an unlisted temperature: a = 7.284 Å, b = 3.881 Å and c = 15.143 Å (Meetsma et al., Acta Crystallographica C, 1991; COD 2000171). The relaxed volume is 8.3% larger. In the measured cell, the relaxed fractional coordinates put every atom within 0.05 Å of its measured place."], "notes_on_the_results": {"notes": ["Relaxed Dy₂S₃: space group Pnma, 20 atoms in the primitive cell, 23.18 Å³ per atom, 6.03 g/cm³", "Neighbours: Dy1 has 8 S at 2.78 to 3.26 Å. Dy2 has 7 S at 2.76 to 2.96 Å. S1 has 5 Dy at 2.76 to 3.26 Å. S2 has 5 Dy (2 at 2.78, 1 at 2.87 and 2 at 2.97 Å). S3 has 5 Dy (2 at 2.84, 2 at 2.91 and 1 at 2.96 Å). The shortest Dy–Dy distance is 3.96 Å.", "Formation energy: −2.226 eV per atom, from hcp Dy (space group P6_3/mmc) and orthorhombic S₈ (space group Fddd).", "Magnetism: no moments survive from a start with parallel spins. Dy's 4f moment is left out, since its 4f electrons are held in the core.", "Band gap (vdW-DF2): 1.01 eV, indirect, from a point near k = (0.42, 0, 0) to Γ. The least direct gap is 1.06 eV, at Γ. Here k is in the reciprocal axes of the conventional cell."]}, "run_times": {"this_calculation": ["The learned potential PET-OMat, first guess at the structure, which DFT may not use (20 atoms): 9 s on 4 vCPUs (Intel Xeon).", "VASP, vdW-DF2 single point, 2 runs (20 atoms): 56 s (12 k-points, spin-polarised, light settings) and 68 s (40 k-points) on 32 vCPUs (AMD EPYC).", "The learned potential PET-OMat, finite-difference Hessian to precondition DFT's relaxation (20 atoms): 14 s on 4 vCPUs (AMD EPYC).", "VASP, vdW-DF2 relaxation (20 atoms, 12 k-points, 4 steps): 2.1 min on 32 vCPUs (AMD EPYC).", "VASP, vdW-DF2 single point with band energies (20 atoms, 24 k-points, bands at 59 k-points): 1.9 min on 32 vCPUs (AMD EPYC).", "Together these used 3.3 vCPU-hours."]}}